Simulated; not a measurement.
{"material": "amorphous AlN", "defect": "F in place of N", "method": "These results are calculated by density functional theory, in the hybrid HSE06 unless a key names another functional. The film is modelled by 6 periodic cells, with no surface, which were chosen from 12 for a low energy and a wide gap. First the learned potential PET-MAD-S 1.6 quenched them from the melt at about 100 K/ps, with springs to keep hot anions from pairing. r²SCAN then aged each by keeping whichever of over 100 local disturbances lowered it, and r²SCAN+rVV10 relaxed it to zero stress. Plain r²SCAN then relaxed its atoms once more. Each site is a random N atom of a cell. The film only relaxes about the defect, and isn't melted or annealed with it, so an impurity that was there during growth may be bonded otherwise. Our plane-wave PAW DFT code relaxed each charge at fixed volume and spin, first in r²SCAN (500 eV) from distorted starts and from the neighbouring charges' structures, and then in HSE06 (450 eV) from the best of those, at the k-point (¼, ¼, ¼), with Γ too for the band edges. Spin–orbit coupling and zero-point motion are left out. Charged cells have Kumagai and Oba's correction, and vertical levels that of Gake et al., both in our own code, with the film's dielectric constants from perturbation theory in r²SCAN, at Γ in one to three of its cells.", "known_error": "In our tests, mostly on vacancies, H and main-group guests in oxides and nitrides, a site's thermodynamic level in HSE06 moved by 0.05 eV in VASP at the same structures (root mean square), by 0.2 in a cell four times as large, and by 0.2 with 60% more starts, which moved a mean of six sites by 0.1. Most hardly moved, and a few by 1 eV or more. Those starts moved HSE06's vertical levels by 0.4 eV, and formation energies in both HSE06 and r²SCAN by 0.2, apart from two sites in Si₃N₄. Where we compared them, HSE06's gaps of such cells lay from about 1.5 eV under measured ones (SiO₂ and AlN) to about 1 over (Nb₂O₅), so whether a level near an edge is in a real film's gap isn't settled.", "check_against_measurements": "We found no measured level of an identified defect in an amorphous nitride. In HSE06, eleven vertical levels in amorphous oxides were 0.9 eV from measured absorption, photoemission and detrapping energies (root mean square), which misses our bar of 0.6, though an absorption also has the attraction that these leave out. The error in a change was 1.2 eV, against 2.1 for predicting none. HSE06's thermodynamic levels in two silicate glasses failed against redox potentials in melts: under 80% of pairs were in order, and changes were worse than predicting none. A melt compensates each charge and these cells don't, and the errors follow the defect's charge, by about 1 eV for each unit.", "warnings": [], "definitions": "A level is the Fermi level at which two relaxed charges are equal in energy, whatever barrier lies between them. A vertical level keeps the atoms of its first charge, and has no attraction between electron and hole. Each method's edges are its own highest filled and lowest empty levels of the same cell with nothing added. They can be tail states, and they and the film's own traps can lie on the miscoordinated atoms that a fast quench leaves. U is the level at which a charge gains an electron less that at which it loses one. It is given only at sites where every carrier is on or beside the defect, so its mean needn't be the difference of the mean levels. A carrier counts as spread if under about half of it lies in a sphere of 15 atoms' volume. So small a cell can't hold a shallow, hydrogen-like state. A state with no unpaired electron is spin-restricted. Each method has its own state of each charge, which is the lowest that it found, except that one with a spread carrier has to be 0.7 eV lower to count, and one with a carrier trapped elsewhere 0.5 eV. Charges that weren't tried can be lower, as the film itself can trap further carriers. A bond is any contact within 0.45 Å of the covalent radii's sum that no third atom bridges at over 80°. Formation energies have the Fermi level at the method's own valence edge, and exchange atoms with F₂ molecules and N₂ molecules. They leave out what the glass itself gained, where undoing the defect shows a gain. An atom's spin or share is that in its Voronoi cell.", "charges_tried": ["+2", "+1", "0", "−1"], "site": "5 of 6", "place_angstrom": [2.9, 5.79, 2.19], "bonds_of_the_N_that_was_there_in_r2scan": "Al at 1.86, Al at 1.90, Al at 1.92, Al at 1.93 Å", "the_host_cells_atoms_by_number_of_bonds_in_r2scan": {"Al": {"3": 2, "4": 50, "5": 2}, "N": {"3": 3, "4": 48, "5": 3}}, "structure_before_relaxing_made_from_the_r2scan_host": {"lattice_angstrom": [[10.479, -0.015, 0.032], [-0.015, 10.631, 0.062], [0.032, 0.062, 10.522]], "positions_angstrom": {"Al1": [3.15, 1.69, 5.89], "Al2": [1.75, 6.84, 5.74], "Al3": [10.29, 4.78, 3.6], "Al4": [6.52, 10.63, 10.24], "Al5": [8.08, 7.09, 2.48], "Al6": [2.25, 2.77, 8.8], "Al7": [0.48, 4.71, 6.62], "Al8": [5.97, 8.87, 3.47], "Al9": [9.98, 8.97, 7.02], "Al10": [8.47, 1.55, 9.95], "Al11": [3.83, 9.45, 5.52], "Al12": [2.97, 8.74, 2.9], "Al13": [4.85, 1.46, 7.86], "Al14": [4.55, 6.6, 1.9], "Al15": [8.0, 0.51, 7.07], "Al16": [7.97, 5.59, 5.41], "Al17": [8.32, 9.63, 1.28], "Al18": [0.63, 9.84, 2.33], "Al19": [9.01, 6.24, 8.34], "Al20": [2.17, 10.35, 8.19], "Al21": [5.87, 0.84, 5.16], "Al22": [10.29, 8.22, 10.36], "Al23": [2.81, 4.69, 3.76], "Al24": [1.4, 5.69, 9.27], "Al25": [7.61, 2.98, 6.95], "Al26": [4.69, 9.55, 8.3], "Al27": [9.5, 5.53, 0.59], "Al28": [3.67, 4.59, 6.86], "Al29": [9.61, 3.19, 1.52], "Al30": [6.46, 1.45, 2.33], "Al31": [1.29, 6.65, 1.68], "Al32": [5.45, 3.51, 4.5], "Al33": [6.77, 8.62, 6.18], "Al34": [7.8, 8.93, 8.92], "Al35": [0.27, 1.67, 6.6], "Al36": [8.44, 10.18, 4.32], "Al37": [1.11, 10.14, 5.19], "Al38": [10.3, 7.6, 4.13], "Al39": [8.29, 2.49, 4.54], "Al40": [2.15, 4.25, 1.29], "Al41": [4.29, 5.2, 9.83], "Al42": [3.2, 1.28, 3.08], "Al43": [3.3, 7.14, 7.7], "Al44": [6.4, 7.1, 0.09], "Al45": [0.46, 1.57, 3.57], "Al46": [6.67, 4.56, 1.71], "Al47": [0.76, 0.87, 0.32], "Al48": [4.6, 3.0, 1.59], "Al49": [9.87, 3.48, 9.01], "Al50": [4.78, 6.69, 4.98], "Al51": [6.12, 6.61, 7.74], "Al52": [3.08, 8.1, 10.41], "Al53": [7.17, 4.3, 9.81], "Al54": [3.65, 0.27, 0.32], "N55": [0.52, 8.19, 5.66], "N56": [8.35, 9.56, 6.15], "N57": [5.46, 4.02, 0.19], "N58": [6.38, 1.46, 6.85], "N59": [1.44, 0.96, 2.08], "N60": [7.03, 8.83, 0.12], "N61": [2.55, 4.32, 9.96], "N62": [4.51, 6.86, 0.05], "N63": [4.45, 1.88, 4.63], "N64": [1.21, 5.18, 4.79], "N65": [0.7, 3.12, 7.72], "N66": [4.61, 1.12, 1.71], "N67": [10.1, 2.3, 10.51], "N68": [3.46, 7.63, 5.92], "N69": [1.12, 8.05, 2.85], "N70": [10.17, 9.85, 0.72], "N71": [7.52, 0.82, 0.94], "N72": [9.23, 7.23, 1.07], "N73": [8.23, 4.23, 0.87], "N74": [10.2, 10.42, 3.93], "N75": [2.76, 10.07, 4.18], "N76": [8.03, 3.07, 8.78], "N77": [2.99, 3.21, 2.56], "N78": [7.16, 3.85, 5.32], "N79": [7.3, 1.01, 3.95], "N80": [6.04, 3.28, 2.76], "N81": [4.96, 0.36, 9.4], "N82": [1.91, 5.82, 7.39], "N83": [6.17, 8.52, 7.93], "N84": [3.09, 8.7, 8.66], "N85": [1.46, 1.66, 5.15], "N86": [6.47, 6.35, 1.88], "N87": [8.98, 1.88, 6.21], "N88": [9.02, 6.21, 3.88], "N89": [6.53, 6.78, 5.82], "N90": [3.71, 0.08, 6.93], "N91": [3.1, 9.31, 1.16], "N92": [3.58, 2.82, 7.44], "N93": [2.22, 0.99, 9.6], "N94": [9.24, 5.37, 6.74], "N95": [5.63, 9.62, 5.1], "N96": [1.43, 7.2, 10.4], "N97": [7.24, 6.08, 9.14], "N98": [9.44, 8.08, 8.59], "N99": [7.76, 8.91, 3.01], "N100": [4.2, 4.88, 5.02], "N101": [8.02, 0.14, 8.86], "N102": [0.66, 10.47, 7.12], "N103": [4.56, 7.74, 3.34], "N104": [0.38, 4.84, 1.72], "N105": [4.53, 5.74, 8.02], "N106": [10.12, 5.24, 9.42], "N107": [9.69, 2.97, 3.39], "F108": [2.9, 5.79, 2.19]}}, "gap_in_hse06_ev": 3.39, "gap_in_r2scan_ev": 2.66, "levels": [{"charges": "+2/+1", "above_valence_edge_in_hse06_ev": 2.46, "below_conduction_edge_in_hse06_ev": 0.93, "above_valence_edge_in_r2scan_ev": 1.85, "notes_on_hse06": ["Here a carrier lies mainly on the film's atoms beyond the defect's first neighbours at charge +1, in a trap that the film has anyway or that the defect made."]}, {"charges": "+1/0", "above_valence_edge_in_hse06_ev": 2.78, "below_conduction_edge_in_hse06_ev": 0.61, "above_valence_edge_in_r2scan_ev": 2.33, "notes_on_hse06": ["Here a carrier lies mainly on the film's atoms beyond the defect's first neighbours at charge +1 and 0, in a trap that the film has anyway or that the defect made."]}, {"charges": "0/−1", "above_valence_edge_in_hse06_ev": 3.26, "below_conduction_edge_in_hse06_ev": 0.13, "above_valence_edge_in_r2scan_ev": 2.63, "notes_on_hse06": ["Here a carrier lies mainly on the film's atoms beyond the defect's first neighbours at charge 0 and −1, in a trap that the film has anyway or that the defect made."]}], "states_in_hse06": [{"charge": "+2", "unpaired_electrons": 0, "lowest_of_the_charges_tried_at_fermi_levels": "below 2.46 eV", "formation_energy_in_hse06_ev": -6.76, "formation_energy_in_r2scan_ev": -5.55, "correction_included_in_hse06_ev": 0.56, "bonds_of_the_added_F": "Al at 1.80, Al at 1.96 Å", "unpaired_electrons_tried_in_either_method": [0], "starts": {"HSE06": 1, "r²SCAN": 8}, "largest_force_ev_per_angstrom": 0.009, "relaxed_positions_of_atoms_that_moved_over_0.15_angstrom": {"Al3": [10.21, 4.68, 3.46], "Al10": [8.49, 1.55, 9.75], "Al14": [4.69, 6.68, 1.85], "Al23": [2.5, 3.95, 4.28], "Al27": [9.53, 5.33, 0.63], "Al29": [9.0, 2.62, 1.47], "Al31": [0.77, 6.87, 1.55], "Al35": [0.33, 1.75, 6.48], "Al37": [1.07, 9.83, 5.11], "Al38": [10.44, 7.21, 4.22], "N64": [1.06, 5.22, 4.79], "N71": [7.63, 1.0, 0.96], "N72": [9.39, 7.13, 1.07], "N85": [1.61, 2.23, 5.02], "N100": [4.07, 4.76, 5.11], "N102": [0.75, 10.52, 6.93], "N104": [0.5, 5.04, 1.78], "N107": [9.61, 2.88, 3.25], "F108": [3.13, 5.79, 1.97]}}, {"charge": "+1", "unpaired_electrons": 1, "carriers": "some trapped elsewhere in the film", "lowest_of_the_charges_tried_at_fermi_levels": "above 2.46 eV and below 2.78 eV", "formation_energy_in_hse06_ev": -4.29, "formation_energy_in_r2scan_ev": -3.7, "correction_included_in_hse06_ev": 0.24, "bonds_of_the_added_F": "Al at 1.81, Al at 1.96 Å", "atoms_with_most_spin": [{"atom": "Al8", "spin": 0.46, "from_the_added_atom_angstrom": 4.5, "bonds": "N at 1.87, N at 1.95, N at 1.97 Å"}, {"atom": "Al30", "spin": 0.11, "from_the_added_atom_angstrom": 5.5, "bonds": "N at 1.90, N at 1.94, N at 1.96, N at 1.98 Å"}], "other_minima": [{"uncorrected_energy_over_this_in_hse06_ev": 0.65, "unpaired_electrons": 1}], "unpaired_electrons_tried_in_either_method": [1], "starts": {"HSE06": 3, "r²SCAN": 21}, "largest_force_ev_per_angstrom": 0.023, "relaxed_positions_of_atoms_that_moved_over_0.15_angstrom": {"Al8": [5.95, 9.05, 3.33], "Al10": [8.47, 1.55, 9.77], "Al14": [4.71, 6.71, 1.87], "Al23": [2.53, 3.93, 4.3], "Al27": [9.54, 5.32, 0.65], "Al29": [8.98, 2.61, 1.49], "Al30": [6.31, 1.34, 2.38], "Al31": [0.78, 6.88, 1.57], "Al37": [1.1, 9.86, 5.13], "Al38": [10.29, 7.45, 4.16], "N66": [4.53, 1.22, 1.63], "N71": [7.63, 0.99, 0.98], "N72": [9.39, 7.12, 1.09], "N85": [1.62, 2.2, 5.03], "N100": [4.1, 4.77, 5.11], "N102": [0.76, 10.51, 6.94], "N104": [0.51, 5.05, 1.81], "N107": [9.62, 2.9, 3.27], "F108": [3.15, 5.8, 1.98]}}, {"charge": "0", "unpaired_electrons": 0, "carriers": "some trapped elsewhere in the film", "lowest_of_the_charges_tried_at_fermi_levels": "above 2.78 eV and below 3.26 eV", "formation_energy_in_hse06_ev": -1.52, "formation_energy_in_r2scan_ev": -1.37, "bonds_of_the_added_F": "Al at 1.82, Al at 1.93 Å", "shortest_new_or_shortened_unbridged_contacts_between_the_films_cations": ["Al8–Al30 at 2.79 Å"], "trapped_pairs": [{"what": "a pair of electrons", "mainly_on": [{"atom": "Al8", "share": 0.38, "from_the_added_atom_angstrom": 4.5, "bonds": "N at 1.90, N at 1.97, Al at 2.79 Å"}, {"atom": "Al30", "share": 0.1, "from_the_added_atom_angstrom": 5.6, "bonds": "N at 1.92, N at 1.95, N at 1.97, N at 2.11, Al at 2.79 Å"}]}], "other_minima": [{"uncorrected_energy_over_this_in_hse06_ev": 0.46, "unpaired_electrons": 2}], "unpaired_electrons_tried_in_either_method": [0, 2], "starts": {"HSE06": 2, "r²SCAN": 36}, "largest_force_ev_per_angstrom": 0.007, "relaxed_positions_of_atoms_that_moved_over_0.15_angstrom": {"Al2": [1.65, 6.77, 5.64], "Al8": [5.74, 9.2, 3.24], "Al10": [8.47, 1.53, 9.79], "Al14": [4.71, 6.74, 1.87], "Al17": [8.42, 9.65, 1.39], "Al23": [2.53, 3.93, 4.32], "Al27": [9.56, 5.29, 0.65], "Al29": [8.95, 2.59, 1.51], "Al30": [6.29, 1.18, 2.39], "Al31": [0.76, 6.89, 1.58], "Al35": [0.36, 1.74, 6.49], "Al37": [1.11, 9.88, 5.12], "Al38": [10.0, 7.78, 4.02], "N55": [0.39, 8.13, 5.58], "N60": [7.2, 8.83, 0.15], "N64": [1.11, 5.07, 4.85], "N66": [4.5, 1.24, 1.59], "N71": [7.65, 0.98, 0.99], "N72": [9.39, 7.08, 1.05], "N74": [10.32, 10.58, 4.0], "N85": [1.65, 2.2, 5.04], "N99": [8.4, 8.78, 3.14], "N100": [4.11, 4.76, 5.11], "N102": [0.77, 10.51, 6.95], "N104": [0.53, 5.05, 1.81], "F108": [3.16, 5.8, 1.95]}}, {"charge": "−1", "unpaired_electrons": 1, "carriers": "some trapped elsewhere in the film", "lowest_of_the_charges_tried_at_fermi_levels": "above 3.26 eV", "formation_energy_in_hse06_ev": 1.74, "formation_energy_in_r2scan_ev": 1.26, "correction_included_in_hse06_ev": 0.42, "bonds_of_the_added_F": "Al at 1.81, Al at 1.93 Å", "shortest_new_or_shortened_unbridged_contacts_between_the_films_cations": ["Al8–Al30 at 2.80 Å"], "atoms_with_most_spin": [{"atom": "Al28", "spin": 0.34, "from_the_added_atom_angstrom": 5.4, "bonds": "N at 1.85, N at 1.86, N at 1.91 Å"}, {"atom": "Al25", "spin": 0.15, "from_the_added_atom_angstrom": 7.2, "bonds": "N at 1.89, N at 1.91, N at 2.00, N at 2.01 Å"}], "trapped_pairs": [{"what": "a pair of electrons", "mainly_on": [{"atom": "Al8", "share": 0.38, "from_the_added_atom_angstrom": 4.5, "bonds": "N at 1.89, N at 1.96, Al at 2.80 Å"}, {"atom": "Al30", "share": 0.1, "from_the_added_atom_angstrom": 5.6, "bonds": "N at 1.93, N at 1.96, N at 1.96, N at 2.04, Al at 2.80 Å"}]}], "unpaired_electrons_tried_in_either_method": [1], "starts": {"HSE06": 1, "r²SCAN": 31}, "largest_force_ev_per_angstrom": 0.05, "relaxed_positions_of_atoms_that_moved_over_0.15_angstrom": {"Al2": [1.6, 6.81, 5.69], "Al8": [5.74, 9.2, 3.25], "Al10": [8.49, 1.53, 9.8], "Al14": [4.7, 6.74, 1.87], "Al17": [8.42, 9.66, 1.4], "Al23": [2.57, 3.94, 4.39], "Al27": [9.54, 5.29, 0.67], "Al28": [4.49, 4.32, 6.94], "Al29": [8.96, 2.6, 1.52], "Al30": [6.29, 1.2, 2.38], "Al31": [0.74, 6.9, 1.6], "Al35": [0.37, 1.78, 6.5], "Al37": [1.1, 9.91, 5.13], "Al38": [9.99, 7.8, 4.01], "Al43": [3.14, 7.11, 7.65], "Al45": [0.56, 1.69, 3.53], "N55": [0.37, 8.19, 5.56], "N60": [7.19, 8.83, 0.17], "N64": [1.14, 5.09, 4.89], "N66": [4.5, 1.24, 1.58], "N71": [7.66, 0.97, 1.0], "N72": [9.37, 7.09, 1.07], "N74": [10.32, 10.61, 4.0], "N82": [1.58, 6.11, 7.48], "N85": [1.68, 2.2, 5.05], "N99": [8.39, 8.79, 3.15], "N100": [4.23, 4.72, 5.09], "N102": [0.77, 10.53, 6.96], "N104": [0.52, 5.07, 1.84], "F108": [3.15, 5.81, 1.96]}}]}